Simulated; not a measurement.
{"formula": "Ba3Sc2PuO9", "space_group": "P-3m1", "property": "orbital make-up of the electronic states", "method": {"name": "r²SCAN+U (U = 1 eV on Pu), with Löwdin's projections of the states", "program": "dft", "known_error": "We haven't tested it with a U on an f shell, and without a U another choice of orbitals often changes a share by 10 to 60% of itself, and typically moves a centre by 0.1 eV, or by 0.3 for an early metal's d and 0.7 for a metal's p."}, "notes": ["The DFT code projects the states on free atoms' orbitals, made orthogonal by Löwdin's method, and our own script averages over energy, so counts and shares are approximate.", "A shell's centre is the mean energy of the middle 80% of its filled states, over all its element's atoms, and its marks are the means around their 10% and 90% points. Its count includes its share of the bonds, so a formally empty shell has one too.", "What a shell has below the lowest energy that is counted, as in the 2s bands of N, O and F, is left out, so its count can be short.", "Energies are from the valence-band top, and states are counted down to −12 eV, or −17 for Ba 5p. A shell may have gaps between its marks, so its centre is a mean and needn't be a level. Weight in a distant band can pull a mark far out, and the centre too.", "The U lowers the filled states of the shell that it acts on and raises the empty ones, so these figures depend on its size.", "In reality the 5f states of Pu are much changed by spin–orbit coupling and by correlation, which are left out, so their figures are only a rough guide.", "The shares of the highest filled and the lowest empty state are means over any states that are degenerate with them. Those within 0.3 eV can differ, since a flatter band nearby can outweigh that state.", "The rest of the states lies in shells that aren't named, such as most elements' outer s, or in no orbital, as between the atoms. Most metals' empty p shells aren't projected on, so their neighbours' counts and shares take in part of that weight.", "The empty d shell of Ba is projected on for the shares, and not for the counts.", "The d shells of Ba, Sc and Pu are wide enough to take in part of the neighbours' states, so their weight in the filled states can be too high.", "These states are calculated without spin–orbit coupling, which would split Ba 5p.", "The remaining notes are on the crystal's structure and ground state.", "With spin–orbit coupling a gap in r²SCAN+U is usually too narrow, so it needn't be nearer the real one than the gap without.", "r²SCAN+U can choose the wrong magnetic order, or give one to a crystal that really has none."], "caution": "The crystal's structure or ground state is in some doubt; see the notes after the results.", "structure": {"cell": {"a": 5.917, "c": 7.321}, "sites": [["Ba", "1a", 0, 0, 0], ["Ba", "2d", "1/3", "2/3", 0.3176], ["Sc", "2d", "1/3", "2/3", 0.8489], ["Pu", "1b", 0, 0, 0.5], ["O", "3e", 0.5, 0, 0], ["O", "6i", 0.1638, 0.8362, 0.6638]], "relaxed_in": "r²SCAN+U (U = 1 eV on Pu)", "starting_structure": "a calculated one from the Alexandria database"}, "values": {"filled_shells": {"Ba 5p": {"electrons_per_atom": 5.9, "centre_eV": -11.29, "lower_mark_eV": -11.5, "upper_mark_eV": -10.4}, "Sc 3d": {"electrons_per_atom": 1.3, "centre_eV": -2.66, "lower_mark_eV": -4.4, "upper_mark_eV": -1.6}, "Pu 6d": {"electrons_per_atom": 1.7, "centre_eV": -3.77, "lower_mark_eV": -7.7, "upper_mark_eV": -3.0}, "Pu 5f": {"electrons_per_atom": 4.7, "centre_eV": -2.35, "lower_mark_eV": -3.4, "upper_mark_eV": -0.6}, "O 2p": {"electrons_per_atom": 4.9, "centre_eV": -2.37, "lower_mark_eV": -4.0, "upper_mark_eV": -1.0}}, "shares_within_0.3_eV_of_the_valence_band_top_percent": {"Pu 5f": 50, "O 2p": 45, "Ba 5d": 3, "the rest": 2}, "shares_within_0.3_eV_of_the_conduction_band_bottom_percent": {"Pu 5f": 79, "O 2p": 16, "Ba 5d": 2, "Sc 3d": 1, "the rest": 2}, "shares_of_the_highest_filled_state_percent": {"O 2p": 55, "Pu 5f": 43, "the rest": 2}, "shares_of_the_lowest_empty_state_percent": {"Pu 5f": 79, "O 2p": 14, "Ba 5d": 3, "Sc 3d": 1, "the rest": 3}, "other_spins_edge_below_the_valence_band_top_eV": 0.53, "other_spins_edge_above_the_conduction_band_bottom_eV": 0.7, "top_and_bottom_have_opposite_spins": false}, "ground_state": {"method": "r²SCAN+U", "program": "dft", "energy_above_hull_meV_per_atom": 0, "magnetic_order": "ferromagnetic", "kind_of_order_is_decided_in_this_method": false}, "notes_on_the_results": {"notes": ["The highest energy at which Ba 5p holds most of the states is −11.01 eV, and the next band begins 6.40 eV above that.", "The remaining notes are on the crystal's structure and ground state.", "The ground state's moments on plutonium are the spins alone, without the orbital moments that spin–orbit coupling brings. The real moments on plutonium, and their order, may be quite different, or they may vanish.", "The magnetic order is undecided, since the lowest states are too close to rank with confidence.", "The electrons with a U may settle in several states, and this is the lowest that a search found in this cell."]}, "run_times": {"this_property": ["r²SCAN+U single point with density of states, 2 runs (15 atoms, 100 k-points, 968-point k-mesh for the density of states, spin-polarised): 44 s each on 16 vCPUs (Intel Xeon).", "Of these, the runs added for the analysis of the shells (methods run: r²SCAN+U) used 12 vCPU-minutes.", "Of these, the runs added for the analysis of the band edges (methods run: r²SCAN+U) used 12 vCPU-minutes.", "A calculation may also rest on runs that weren't added for it."]}}